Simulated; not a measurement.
{"material": "Hf0.5Zr0.5O2 with La on 12.5% of the cation sites and compensating vacancies on 3.12% of the O sites, as a (001) film at +2% biaxial strain", "wanted": "its permittivity, stiffness and piezoelectric constants", "series": ["Hf0.5Zr0.5O2 with 2n La on cation sites and n anion vacancies, in a cell of 32 formula units, as a (001) film at +2% strain: the number n changes", "Hf0.5Zr0.5O2 with 4 X on cation sites and 2 anion vacancies, in a cell of 32 formula units, as a (001) film at +2% strain: the element X changes", "Hf0.5Zr0.5O2 with 4 La on cation sites and 2 anion vacancies, in a cell of 32 formula units, as a (001) film: the strain changes", "Fluorite oxides with 4 La on cation sites and 2 anion vacancies, in a cell of 32 formula units, as a (001) film at +2% strain: the host changes"], "method": "Plane-wave PAW DFT in our DFT code, at 0 K, in a neutral periodic cell of 32 formula units, Hf14Zr14La4O62, with a smooth cutoff centred at 570 eV (510 in HSE06). Structures were searched with the learned potential PET-MAD, and relaxed on the forces of r²SCAN+rVV10. The cations are in one fixed quasi-random arrangement. Vacancies and guest anions are on the lowest sites that a search of each stress-free phase found. The search for the tetragonal phase leans against forms in which Hf and Zr lose their eighth bond, so such a form can lie lower. The film is a bulk cell with no surfaces, whose plane is held at this strain from the same composition's stress-free polar phase (positive is tensile). It can stretch and shear out of that plane. The other phases are clamped to that plane, each in the lowest of the orientations that fit it best. One that wasn't found may last in an orientation that fits less well. Values in r²SCAN, PBEsol and LDA are each relaxed again in that functional, on its own lattice. Gaps are between the last filled and the first empty level on four k-points that include Γ, after a search for lower electronic states, and HSE06's are on the r²SCAN+rVV10 structures. Optical permittivities and Born charges are by perturbation theory, on k-points that our DFT code refines. The ions' harmonic response, the stiffness and the Berry phases are by finite differences on the k-point (¼, ¼, ¼).", "definitions": "Permittivities are relative and at fixed strain, stiffnesses are at fixed field, and piezoelectric constants are the proper ones. All are those of one domain, with no part from moving walls, hopping defects or a change of phase. Axes 1, 2 and 3 are x, y and z, which lie along or near each cell's a, b and c. In the polar phase a is the long axis, and c points along the polarisation as counted from the fluorite structure. The tetragonal phase has a cell like the fluorite's, and its fourfold axis is that of its largest shift, which is usually a. d33f is along the normal of the film, with the plane across it clamped. A mean is a third of the trace. Stiffnesses are the slopes of the stress in the strained state, and C13 is that of σ3. The effective polar frequency is that at which one vibration with all the Born charges' strength would give the ions' part of the permittivity. The shifts are means along axis 3, for a field or a strain along it, and linearity is tested only there. Coordinations are Hoppe's effective ones.", "known_errors": ["Mean errors of r²SCAN+rVV10 against measurements at room temperature, with marks that were set beforehand: monoclinic and polar fluorites' static permittivity, 17% on 4 values (mark 25%); bulk yttria-stabilised zirconia's static permittivity, 21% on 4 values (mark 20%) and 44% on 1 change with doping, which misses; doped tetragonal and cubic films' static permittivity, 41% on 6 values (mark 25%), which misses; yttria-stabilised zirconia's optical permittivity, 9% on 1 value (mark 10%).", "For HfO2 and its alloys alone, the sizes were off by these amounts: static permittivity −31 to +145% (8 values).", "For ZrO2 and its alloys alone, the sizes were off by these amounts: static permittivity −11 to +27% (6 values); optical permittivity +9% (1 value).", "Laboratories differ by up to about half on these permittivities. Stiffnesses, piezoelectric constants, strained films and uncompensated vacancies weren't checked against measurements.", "Against denser k-meshes, in one or two doped cells, the semilocal permittivities, stiffnesses and e33 moved by 0.2% at most, and the shears' e by under 2%, but the one k-point splits tetragonal HfO2's two equal principal values by up to 6%.", "In 16 polar cells VASP, along our DFT code's patterns of shifts, differed on average by 2.9% in the ions' part of ε33, 3.7% in e33 and 0.6% in C33.", "In 3 doped hafnias, the standard deviation between two or three quasi-random arrangements was 0 to 2% in the monoclinic phase's mean static permittivity, 1 to 5% in the polar one's, 18 to 39% in the tetragonal one's and 7 to 43% in e33.", "In 5 doped zirconias, the standard deviation between two or three quasi-random arrangements was 0 to 1% in the monoclinic phase's mean static permittivity, 1 to 10% in the polar one's, 2 to 7% in the tetragonal one's and 3 to 32% in e33."], "doubts": ["Some of these results are doubtful; see the notes after them."], "phases": {"polar orthorhombic (Pca2₁)": {"mean_static_permittivity": {"r²SCAN+rVV10": 28.4, "r²SCAN": 30.1, "PBEsol": 30.8, "LDA": 28.4}, "static_permittivity_normal_to_the_film": {"r²SCAN+rVV10": 31.9, "r²SCAN": 34.5, "PBEsol": 35.4, "LDA": 32.3}, "static_permittivity_11_22_33": {"r²SCAN+rVV10": [23.6, 29.7, 31.9], "r²SCAN": [23.6, 32.0, 34.5], "PBEsol": [24.4, 32.5, 35.4], "LDA": [23.6, 29.2, 32.3]}, "mean_optical_permittivity": {"r²SCAN+rVV10": 4.78, "r²SCAN": 4.74, "PBEsol": 5.19, "LDA": 5.21}, "e33_C_per_m2": {"r²SCAN+rVV10": -1.22, "r²SCAN": -1.32, "PBEsol": -1.25, "LDA": -1.23}, "e31_C_per_m2": {"r²SCAN+rVV10": -1.89, "r²SCAN": -2.31, "PBEsol": -1.78, "LDA": -1.26}, "e32_C_per_m2": {"r²SCAN+rVV10": -1.7, "r²SCAN": -2.0, "PBEsol": -1.86, "LDA": -1.54}, "e15_C_per_m2": {"r²SCAN+rVV10": -0.21, "r²SCAN": -0.15, "PBEsol": -0.12, "LDA": -0.1}, "e24_C_per_m2": {"r²SCAN+rVV10": 0.47, "r²SCAN": 0.34, "PBEsol": 0.47, "LDA": 0.58}, "d33f_pm_per_V": {"r²SCAN+rVV10": -4.02, "r²SCAN": -4.93, "PBEsol": -4.93, "LDA": -3.94}, "C11_C22_C33_GPa": {"r²SCAN+rVV10": [234, 328, 338], "r²SCAN": [204, 314, 331], "PBEsol": [230, 312, 326], "LDA": [262, 340, 346]}, "C23_C13_C12_GPa": {"r²SCAN+rVV10": [116, 88, 79], "r²SCAN": [109, 75, 64], "PBEsol": [111, 87, 77], "LDA": [123, 105, 94]}, "C44_C55_C66_GPa": {"r²SCAN+rVV10": [68, 43, 63], "r²SCAN": [65, 35, 54], "PBEsol": [65, 35, 57], "LDA": [70, 49, 66]}, "gap_eV": {"r²SCAN+rVV10": 4.11, "r²SCAN": 4.16, "PBEsol": 3.69, "LDA": 3.63, "HSE06": 5.22}, "lattice_constants_A": {"r²SCAN+rVV10": [5.393, 5.214, 5.096], "r²SCAN": [5.414, 5.228, 5.112], "PBEsol": [5.384, 5.208, 5.088], "LDA": [5.332, 5.169, 5.043]}, "what_explains_them_in_r²SCAN+rVV10": {"angles_deg": [89.0, 90.4, 90.0], "volume_per_cation_site_A3": 35.82, "density_g_per_cm3": 7.713, "by_element": {"La": {"coordination": 7.1, "bond_A": 2.445, "bader_charge_e": 2.16, "mean_born_charge_e": 4.24, "shift_against_O_pm_per_MV_per_cm": 1.41, "shift_against_O_pm_per_percent_of_strain": -1.71}, "Hf": {"coordination": 6.4, "bond_A": 2.14, "bader_charge_e": 2.73, "mean_born_charge_e": 5.23, "shift_against_O_pm_per_MV_per_cm": 1.14, "shift_against_O_pm_per_percent_of_strain": -0.82}, "Zr": {"coordination": 6.1, "bond_A": 2.138, "bader_charge_e": 2.67, "mean_born_charge_e": 5.24, "shift_against_O_pm_per_MV_per_cm": 1.33, "shift_against_O_pm_per_percent_of_strain": -0.81}, "O": {"coordination": 3.1, "bond_A": 2.153, "bader_charge_e": -1.36, "mean_born_charge_e": -2.64}}, "mean_stress_in_the_plane_GPa": 6.6, "anions'_mean_polar_shift_A": 0.194, "vacancies'_and_guest_anions'_sites": [{"what": "anion vacancy", "bonded_sites": ["Hf", "La", "Zr"], "nearest_dopant_A": 2.1, "nearest_vacancy_A": 6.0}, {"what": "anion vacancy", "bonded_sites": ["Hf", "Hf", "Hf", "Zr"], "nearest_dopant_A": 4.2, "nearest_vacancy_A": 6.0}], "effective_polar_frequency_per_cm": 256, "ions'_part_of_the_permittivity_33": {"linear": 27.2, "between fields of ±1 MV/cm": 27.4}, "with_the_ions_clamped": {"e33_C_per_m2": 0.42, "C33_GPa": 395}, "ions'_part_of_e33_C_per_m2": {"linear": -1.64, "between strains of ±0.5%": -1.65}}}, "tetragonal (P4₂/nmc)": {"orientation": "It has its fourfold axis in the film's plane.", "mean_static_permittivity": {"r²SCAN+rVV10": 34.5, "r²SCAN": 39.4, "PBEsol": 39.4, "LDA": 31.6}, "static_permittivity_normal_to_the_film": {"r²SCAN+rVV10": 36.7, "r²SCAN": 42.5, "PBEsol": 43.3, "LDA": 33.6}, "static_permittivity's_principal_values": {"r²SCAN+rVV10": [30.1, 34.1, 39.4], "r²SCAN": [28.5, 41.9, 48.0], "PBEsol": [33.1, 36.5, 48.7], "LDA": [28.1, 32.7, 34.0]}, "mean_optical_permittivity": {"r²SCAN+rVV10": 4.79, "r²SCAN": 4.75, "PBEsol": 5.21, "LDA": 5.23}, "gap_eV": {"r²SCAN+rVV10": 4.15, "r²SCAN": 4.12, "PBEsol": 3.68, "LDA": 3.76, "HSE06": 5.29}, "lattice_constants_A": {"r²SCAN+rVV10": [5.393, 5.214, 5.096], "r²SCAN": [5.414, 5.228, 5.115], "PBEsol": [5.384, 5.208, 5.084], "LDA": [5.332, 5.169, 5.037]}, "share_of_Hf_and_Zr_with_eight_bonds_of_those_that_vacancies_allow": {"r²SCAN+rVV10": 0.24, "r²SCAN": 0.14, "PBEsol": 0.24, "LDA": 0.33}, "what_explains_them_in_r²SCAN+rVV10": {"angles_deg": [92.1, 89.6, 90.0], "volume_per_cation_site_A3": 35.8, "density_g_per_cm3": 7.716, "by_element": {"La": {"coordination": 7.5, "bond_A": 2.471, "bader_charge_e": 2.16, "mean_born_charge_e": 4.2, "shift_against_O_pm_per_MV_per_cm": 1.28}, "Hf": {"coordination": 6.4, "bond_A": 2.141, "bader_charge_e": 2.73, "mean_born_charge_e": 5.22, "shift_against_O_pm_per_MV_per_cm": 1.57}, "Zr": {"coordination": 6.3, "bond_A": 2.151, "bader_charge_e": 2.68, "mean_born_charge_e": 5.3, "shift_against_O_pm_per_MV_per_cm": 1.35}, "O": {"coordination": 3.2, "bond_A": 2.165, "bader_charge_e": -1.36, "mean_born_charge_e": -2.65}}, "mean_stress_in_the_plane_GPa": 7.9, "anions'_mean_tetragonal_shift_along_a_b_c_A": [0.17, 0.18, 0.07], "vacancies'_and_guest_anions'_sites": [{"what": "anion vacancy", "bonded_sites": ["Zr", "Zr", "Zr", "Zr"], "nearest_dopant_A": 4.2, "nearest_vacancy_A": 6.5}, {"what": "anion vacancy", "bonded_sites": ["Hf", "Hf", "Zr", "Zr"], "nearest_dopant_A": 4.4, "nearest_vacancy_A": 6.5}], "effective_polar_frequency_per_cm": 228, "ions'_part_of_the_permittivity_33": {"linear": 31.9, "between fields of ±1 MV/cm": 32.7}}}, "monoclinic (P2₁/c)": {"orientation": "It has its long axis (when stress-free) in the film's plane and its twofold axis in the film's plane.", "mean_static_permittivity": {"r²SCAN+rVV10": 19.8, "r²SCAN": 20.4, "PBEsol": 20.6, "LDA": 19.4}, "static_permittivity_normal_to_the_film": {"r²SCAN+rVV10": 22.1, "r²SCAN": 22.7, "PBEsol": 23.0, "LDA": 21.6}, "static_permittivity's_principal_values": {"r²SCAN+rVV10": [17.2, 20.1, 22.1], "r²SCAN": [17.7, 20.7, 22.8], "PBEsol": [17.9, 20.9, 23.0], "LDA": [17.0, 19.7, 21.6]}, "mean_optical_permittivity": {"r²SCAN+rVV10": 4.64, "r²SCAN": 4.61, "PBEsol": 5.03, "LDA": 5.04}, "gap_eV": {"r²SCAN+rVV10": 4.08, "r²SCAN": 4.12, "PBEsol": 3.61, "LDA": 3.57, "HSE06": 5.17}, "lattice_constants_A": {"r²SCAN+rVV10": [5.393, 5.214, 5.2], "r²SCAN": [5.414, 5.228, 5.216], "PBEsol": [5.384, 5.208, 5.199], "LDA": [5.332, 5.169, 5.158]}, "what_explains_them_in_r²SCAN+rVV10": {"angles_deg": [89.9, 98.6, 90.0], "volume_per_cation_site_A3": 36.15, "density_g_per_cm3": 7.642, "by_element": {"La": {"coordination": 6.5, "bond_A": 2.394, "bader_charge_e": 2.15, "mean_born_charge_e": 4.28, "shift_against_O_pm_per_MV_per_cm": 0.83}, "Hf": {"coordination": 6.4, "bond_A": 2.122, "bader_charge_e": 2.71, "mean_born_charge_e": 5.14, "shift_against_O_pm_per_MV_per_cm": 0.66}, "Zr": {"coordination": 6.5, "bond_A": 2.139, "bader_charge_e": 2.67, "mean_born_charge_e": 5.2, "shift_against_O_pm_per_MV_per_cm": 0.72}, "O": {"coordination": 3.2, "bond_A": 2.144, "bader_charge_e": -1.35, "mean_born_charge_e": -2.61}}, "mean_stress_in_the_plane_GPa": 0.2, "vacancies'_and_guest_anions'_sites": [{"what": "anion vacancy", "bonded_sites": ["Hf", "La", "Zr"], "nearest_dopant_A": 2.1, "nearest_vacancy_A": 5.6}, {"what": "anion vacancy", "bonded_sites": ["Hf", "Hf", "Zr"], "nearest_dopant_A": 3.6, "nearest_vacancy_A": 5.6}], "effective_polar_frequency_per_cm": 318, "ions'_part_of_the_permittivity_33": {"linear": 17.3, "between fields of ±1 MV/cm": 17.3}}}}, "changes": {"from": "Hf0.5Zr0.5O2 with La on 12.5% of the cation sites and compensating vacancies on 3.12% of the O sites, as a (001) film at 0% biaxial strain", "the polar phase's static permittivity normal to the film": {"r²SCAN+rVV10": 1.0, "r²SCAN": 3.0, "PBEsol": 2.6, "LDA": -3.2, "methods_agree_on_the_sign": "no", "note": "In at least one method the other case's polar cell is far from its pure phase."}, "the polar phase's e33, in C/m²": {"r²SCAN+rVV10": -0.67, "r²SCAN": -0.83, "PBEsol": -0.68, "LDA": -0.61, "methods_agree_on_the_sign": "yes", "note": "In at least one method the other case's polar cell is far from its pure phase."}, "the polar phase's d33 with its plane clamped, in pm/V": {"r²SCAN+rVV10": -2.42, "r²SCAN": -3.47, "PBEsol": -3.2, "LDA": -2.08, "methods_agree_on_the_sign": "yes", "note": "In at least one method the other case's polar cell is far from its pure phase."}, "the tetragonal phase's static permittivity normal to the film, with its fourfold axis in the film's plane": {"r²SCAN+rVV10": 6.6, "r²SCAN": 11.3, "PBEsol": 11.0, "LDA": 1.6, "methods_agree_on_the_sign": "yes", "note": "In at least one method the other case's tetragonal cell is far from its pure phase."}}, "r²SCAN+rVV10_structure_of_the_polar_phase": {"cell_A": [[10.786, 0.0, 0.0], [0.0, 10.428, 0.0], [-0.07, 0.178, 10.19]], "fractional_positions": {"La": "0.9923 0.9959 0.9932; 0.7571 0.5016 0.7543; 0.5011 0.5140 0.4950; 0.4967 0.2318 0.2513", "Hf": "0.9959 0.9899 0.5050; 0.0213 0.7517 0.2545; 0.9836 0.4937 0.4960; 0.0135 0.2618 0.7477; 0.7407 0.7632 0.5070; 0.7368 0.2561 0.4982; 0.4870 0.7566 0.7461; 0.5242 0.7681 0.2451; 0.4867 0.4857 0.0131; 0.5130 0.2552 0.7478; 0.2424 0.0120 0.2308; 0.2395 0.7513 0.0012; 0.2413 0.7477 0.4993; 0.2347 0.2586 0.0022", "Zr": "0.0252 0.7468 0.7429; 0.9847 0.4878 0.0022; 0.0134 0.2571 0.2573; 0.7714 0.9985 0.7383; 0.7750 0.9916 0.2611; 0.7414 0.7653 0.0187; 0.7601 0.4846 0.2508; 0.7307 0.2515 0.9998; 0.4863 0.9840 0.9912; 0.4986 0.9939 0.5073; 0.2605 0.0001 0.7411; 0.2668 0.4850 0.7559; 0.2403 0.4919 0.2382; 0.2377 0.2671 0.5074", "O": "0.8389 0.8540 0.8721; 0.8966 0.8583 0.6286; 0.8752 0.8546 0.3837; 0.8815 0.8393 0.1363; 0.9448 0.5964 0.8321; 0.8410 0.6058 0.5617; 0.9263 0.5898 0.3156; 0.8117 0.5853 0.0528; 0.8732 0.3400 0.8831; 0.8946 0.3581 0.6203; 0.8638 0.3550 0.3773; 0.8878 0.3614 0.1329; 0.9283 0.0964 0.7981; 0.8255 0.0877 0.5617; 0.9462 0.0863 0.3295; 0.8202 0.1040 0.0960; 0.5940 0.8400 0.8877; 0.6375 0.8973 0.6297; 0.6228 0.8827 0.3818; 0.6412 0.8957 0.1317; 0.6134 0.6582 0.6373; 0.6665 0.6440 0.3503; 0.5783 0.6434 0.1000; 0.5993 0.3766 0.8819; 0.6400 0.3682 0.6280; 0.6308 0.3822 0.3704; 0.6363 0.3859 0.1206; 0.6797 0.1460 0.8223; 0.5676 0.1571 0.5702; 0.6836 0.1358 0.3409; 0.5751 0.1404 0.0589; 0.3507 0.8594 0.8661; 0.3871 0.8659 0.6072; 0.3906 0.8553 0.1204; 0.4515 0.5949 0.8495; 0.3370 0.6230 0.6224; 0.4024 0.7121 0.3806; 0.3302 0.6001 0.0952; 0.3616 0.3544 0.8768; 0.3828 0.3556 0.6303; 0.3451 0.3940 0.3742; 0.3688 0.3641 0.1198; 0.4332 0.0851 0.8179; 0.3249 0.1040 0.5799; 0.4086 0.0164 0.3320; 0.3353 0.1004 0.0773; 0.1154 0.8649 0.8667; 0.1442 0.8871 0.6190; 0.1283 0.8907 0.3731; 0.1452 0.8711 0.1280; 0.1902 0.6360 0.8454; 0.0877 0.6475 0.5783; 0.1723 0.6457 0.3399; 0.0779 0.6398 0.0925; 0.1139 0.3801 0.8790; 0.1383 0.3946 0.6287; 0.1024 0.3879 0.3763; 0.1281 0.3834 0.1235; 0.1740 0.1426 0.8437; 0.0785 0.1530 0.5820; 0.1991 0.1677 0.3365; 0.1053 0.1430 0.1144"}}, "notes_on_the_results": {"doubts": ["In every method the polar cell lies 31 to 35% of the way from the pure phase to the tetragonal phase, so its piezoelectric constants can be far from an undistorted one's.", "In every method the tetragonal cell has distorted with the cell's own period, and only 14 to 33% of the Hf and Zr that could have eight bonds keep them. That can halve its permittivity."]}, "run_times": ["one phase's search with PET-MAD, and its r²SCAN+rVV10 relaxations in our DFT code, 3 runs (94 atoms): 1,320 to 1,995 s each on 4 vCPUs (AMD EPYC).", "one phase's search with PET-MAD, and its r²SCAN+rVV10 relaxations in our DFT code, 3 runs (94 atoms): 2,513 to 4,685 s each on 8 vCPUs (AMD EPYC, Intel Xeon).", "one phase's r²SCAN+rVV10 relaxations in our DFT code as a clamped film, with starts and steps from PET-MAD, 3 runs (94 atoms): 184 to 542 s each on 8 vCPUs (AMD EPYC).", "r²SCAN+rVV10 relaxations and responses to fields and strains, for 3 phases, in our DFT code (94 atoms): 6,484 s on 16 vCPUs (AMD EPYC).", "the phases relaxed again in r²SCAN, in our DFT code, with steps from PET-MAD (94 atoms): 649 s on 8 vCPUs (Intel Xeon).", "r²SCAN relaxations and responses to fields and strains, for 3 phases, in our DFT code (94 atoms): 4,620 s on 16 vCPUs (Intel Xeon).", "the phases relaxed again in PBEsol, in our DFT code, with steps from PET-MAD (94 atoms): 359 s on 8 vCPUs (Intel Xeon).", "PBEsol relaxations and responses to fields and strains, for 3 phases, in our DFT code (94 atoms): 1,056 s on 16 vCPUs (AMD EPYC).", "the phases relaxed again in LDA, in our DFT code, with steps from PET-MAD (94 atoms): 375 s on 8 vCPUs (Intel Xeon).", "LDA relaxations and responses to fields and strains, for 3 phases, in our DFT code (94 atoms): 892 s on 16 vCPUs (AMD EPYC).", "HSE06 single points in our DFT code, with a search for lower electronic states (94 atoms): 30 s on one H100."]}